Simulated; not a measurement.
{"property": "capture of carriers at a defect's level", "host": "crystalline InGaZnO₄, with Ga and Zn ordered in rows", "formula": "InGaZnO4", "space_group": "P2/m", "defect": "N on a site of O next to a vacancy of In", "symbol": "N_O–v_In", "level": "(-1/-2)", "method": "Every value is calculated by DFT, and not measured, in our plane-wave PAW DFT code. Each is under its method's name: the screened hybrid HSE06; DD-r²SCAN, which is r²SCAN with a share of 1/ε∞ = 0.247 of unscreened exact exchange; the middle-range hybrid HISS; or plain r²SCAN, whose gap is too narrow. The cell has 168 sites, on r²SCAN's lattice, with one mean-value k-point and smooth cutoffs centred on 510 eV (HSE06 and HISS) and 540 eV (DD-r²SCAN and r²SCAN). Each charge's start came from a search of many sites, shapes and spins in r²SCAN and HSE06, on an earlier build. HSE06 relaxed those starts. To find two states that a downhill path joins, one charge's structure is then given the other charge and relaxed. Each method relaxed both states at those spins, and followed each along the line through the minima, with closed shells kept unpolarised. Lower electronic states were searched for at both minima's structures, and not at the other points. The points take a looser SCF tolerance than the default, which moved a test's energy by under 0.2 meV. Where the carrier leaves its orbital on the defect, the difference of the two curves is extended as a straight line. Levels have Kumagai and Oba's correction (Phys. Rev. B 89, 195205), and count from that method's own band edges. The ions beyond the cell are added, as a second vibration that a point charge displaces, to the relaxation energies, Huang–Rhys factors, light, barriers and cross-sections. Cross-sections follow Alkauskas, Yan and Van de Walle (Phys. Rev. B 90, 075202), on each method's anharmonic curves. All take HSE06's electron–phonon coupling with the bands within 26 meV of the edge, uncorrected for the cell's charge, and a point charge's Sommerfeld factor at HSE06's harmonic mean mass. That analysis is by our own code. There is no spin–orbit coupling, dispersion term, vibrational entropy or narrowing of the gap by vibrations.", "lab_check": {"result": "This kind missed most of the marks that were set before it was compared with measurements. Only its levels passed. The figures are HSE06's, mostly for Si, Ge and GaN, and no gate oxide or silicon nitride was checked.", "levels": "Passed in HSE06 and DD-r²SCAN, and missed in the other two. 55 of 57 were found, and missed by 0.13 eV on average (10% of the gap), and by up to 0.67. DD-r²SCAN's missed by 0.13, HISS's by 0.18 and r²SCAN's by 0.28. Differences within a host missed by 0.14 eV, which is 90% of their mean size, though those over 0.2 eV had the right sign in 93% of pairs. The only three in oxides (Ga₂O₃ and ZnO) were all about 0.4 eV too shallow (34 to 71% of their depth). HSE06's gaps of GaN and AlN are 8% too narrow, and the other hybrids' 5 to 16% too wide. Oxides' gaps may be further off.", "relaxation_energies": "Missed. 20 were too large by 0.17 eV on average (53% of the measured mean), as an offset and not a factor, and the other hybrids' were larger still. In GaN about 0.07 eV of that comes from how the measured ones are defined. Changes within a host were good to 28%, and those over 0.1 eV had the right sign in 96% of pairs. Ten phonon energies were 37% too low, largely as they leave out the ions beyond the cell.", "light": "Missed. All 16 energies were too low, by 0.45 eV on average (17%; DD-r²SCAN's missed by 12% and HISS's by 11%) and by up to 1.3 in ZnO, though changes over 0.2 eV within a host all had the right sign. Ten widths in GaN were within 11% on average, but their order was unreliable.", "cross_sections": "Missed badly. 30 of 44 got a value. The 16 that release under three times their relaxation energy were off by a median factor of 10, and by up to 10⁵. The other 14 were off by a median factor of about 6,000, and by up to 10¹⁰ or more, nearly all too low, as were all 7 at attractive centres.", "barriers": "Missed. The cross-sections' own had a value for only 11, which missed by 0.02 eV on average, or as much as their size. Of the 16 classical barriers on the curves, 8 were under 0.1 eV, and the rest were 0.12 to 2.3 eV. So a high barrier or a small cross-section here doesn't show that the real capture is slow."}, "known_error": "A random sample, of 69 levels of 25 defects, was repeated in HSE06 in a cell about twice as large, at one k-point. In gaps over 2 eV the levels moved by 0.3% of the gap on average, the relaxation energies by 1.5% of their mean and the barriers by 5% of theirs. In narrower gaps those were 1.3%, 7% and 27%, the last mostly in a few cases. Cross-sections typically moved under twofold, but at worst by over 10⁵ (in Ge). By the later, fuller set of those repeats, about one in nine distances between the minima, and one in seven Huang–Rhys factors, moved by 10% or more. Searching 26 crossings in all coordinates changed their barriers by about 20% of their mean, and lowered 5 by over 0.1 eV. In a small cell, VASP's HSE06 repeated 172 sums of the two relaxation energies to 0.3% of their mean in the wider gaps, and to 0.5% in the narrower. In one more it ended in another electronic state, and was 55% higher. A barrier that rests on an extended curve is rough. Searching 61 defects again, with three times the random moves, found a lower state at 7 of their 183 stable charges (4%).", "definitions": "Q is the mass-weighted distance along the straight line from the higher charge's minimum (x = 0) to the lower's (x = 1). A charge's relaxation energy is its energy at the other's structure above its own minimum. Its phonon energy is from the cell's curvature along Q about that minimum, and its Huang–Rhys factor counts the phonons in its relaxation. A barrier on the curves is the least classical energy at which the two states meet, with the carrier at its band's edge. Tunnelling or a crossing off the line can make a real activation energy far lower, and a repulsive centre's field adds to it. Marcus's is (released − λ)²/4λ, for the mean relaxation energy λ, where the two are within twofold. A capture is inverted if it releases more than the final charge's relaxation energy. Light's energies are vertical ones, between the level and that band's edge. They're given where they lie in the gap and both charges keep the carrier on the defect, and don't show that it glows. A width is at half height, for a Gaussian. It takes one vibration along the line for all those in the cell, and so is narrower than they would give wherever soft and stiff ones both take part. A cross-section is for direct capture by many phonons alone, into one final structure, and is the coefficient over √(3kT/m), with the density-of-states mass. It leaves out capture through excited or hydrogen-like states, other vibrations, Auger capture and light, so a real one can be far larger. The carrier is taken to be in its band, though many oxides trap holes by themselves. A host's atom between the sites, with an empty site beside it, has sometimes just swung aside by about 1 Å, with its bonds whole. A small v is a vacancy.", "notes_with_values_in_HSE06_unless_they_name_another_method": ["Some of these results are doubtful; see the notes after them."], "band_gap_eV": {"HSE06": 3.02, "DD-r²SCAN": 4.08, "HISS": 4.04, "r²SCAN": 1.79}, "level_above_valence_band_eV": {"HSE06": 1.28, "DD-r²SCAN": 1.96, "HISS": 1.87, "r²SCAN": 0.47}, "distance_between_the_minima_u½Å": {"HSE06": 2.94, "DD-r²SCAN": 3.05, "HISS": 3.13, "r²SCAN": 1.55}, "longest_move_of_an_atom_Å": {"HSE06": 0.19, "DD-r²SCAN": 0.19, "HISS": 0.2, "r²SCAN": 0.09}, "part_of_each_relaxation_energy_from_ions_beyond_the_cell_eV": 0.26, "states": [{"charge": -1, "net_spin_μB": 1, "structure_in_HSE06": "One N lies on a 4-fold site of O, with 1 Zn at 2.08 Å, 2 In at 2.19 to 2.20 Å and 1 O at 2.70 Å. A 6-fold site of In is empty, 2.36 Å from the N.", "relaxation_is_a_rough_one_from_an_extended_curve_in": "HSE06 and r²SCAN", "relaxation_energy_eV": {"HSE06": 1.03, "DD-r²SCAN": 1.17, "HISS": 1.27, "r²SCAN": 0.44}, "phonon_energy_meV": {"HSE06": 27, "DD-r²SCAN": 28, "HISS": 28, "r²SCAN": 24}, "Huang_Rhys_factor": {"HSE06": 32.0, "DD-r²SCAN": 37.0, "HISS": 39.0, "r²SCAN": 11.0}}, {"charge": -2, "net_spin_μB": 2, "structure_in_HSE06": "One N lies on a 4-fold site of O, with 1 Zn at 2.08 Å, 2 In at 2.19 Å and 1 O at 2.69 Å. A 6-fold site of In is empty, 2.36 Å from the N.", "relaxation_energy_eV": {"HSE06": 1.22, "DD-r²SCAN": 1.3, "HISS": 1.37, "r²SCAN": 0.56}, "phonon_energy_meV": {"HSE06": 33, "DD-r²SCAN": 33, "HISS": 33, "r²SCAN": 33}, "Huang_Rhys_factor": {"HSE06": 33.0, "DD-r²SCAN": 35.0, "HISS": 37.0, "r²SCAN": 13.0}}], "electron_capture": {"reaction": "N_O–v_In(-1) + e⁻ → N_O–v_In(-2)", "centre": "repulsive", "energy_released_eV": {"HSE06": 1.74, "DD-r²SCAN": 2.12, "HISS": 2.18, "r²SCAN": 1.32}, "barrier_rests_on_an_extended_curve_in": "HSE06 and r²SCAN", "barrier_on_the_curves_eV": {"HSE06": 0.05}, "Marcus's_barrier_eV": {"HSE06": 0.08, "DD-r²SCAN": 0.16, "HISS": 0.14, "r²SCAN": 0.34}, "emitted_light_eV": {"HSE06": 0.52, "DD-r²SCAN": 0.82, "HISS": 0.8, "r²SCAN": 0.77}, "its_width_at_0_K_eV": {"DD-r²SCAN": 0.52, "HISS": 0.53, "r²SCAN": 0.4}, "absorbed_light_that_frees_the_carrier_eV": {"DD-r²SCAN": 3.29, "HISS": 3.44}, "direct_multiphonon_cross_section_at_300_K_cm²": {"HSE06": 3.7e-18, "DD-r²SCAN": 8.5e-19, "HISS": 1.1e-18, "r²SCAN": 1.3e-19}, "its_range_among_the_hybrids_in_decades": 0.6, "in_HSE06": {"coupling_eV_per_u½Å": 0.031, "coupling_taken_at": "N_O–v_In(-1)", "Sommerfeld_factor_at_300_K": 0.041, "coefficient_at_300_K_cm³_per_s": 8.6e-11, "cross_section_cm²": {"150 K": 7.3e-19, "450 K": 7.8e-18}, "its_activation_energy_near_300_K_eV": 0.05}}, "hole_capture": {"reaction": "N_O–v_In(-2) + h⁺ → N_O–v_In(-1)", "centre": "attractive", "energy_released_eV": {"HSE06": 1.28, "DD-r²SCAN": 1.96, "HISS": 1.87, "r²SCAN": 0.47}, "barrier_rests_on_an_extended_curve_in": "HSE06, DD-r²SCAN, HISS and r²SCAN", "barrier_on_the_curves_eV": {"HSE06": 0.02, "HISS": 0.08, "r²SCAN": 0.0}, "Marcus's_barrier_eV": {"HSE06": 0.01, "DD-r²SCAN": 0.11, "HISS": 0.06, "r²SCAN": 0.0}, "emitted_light_eV": {"DD-r²SCAN": 0.79, "HISS": 0.6}, "its_width_at_0_K_eV": {"DD-r²SCAN": 0.48}, "absorbed_light_that_frees_the_carrier_eV": {"HSE06": 2.5, "DD-r²SCAN": 3.26, "HISS": 3.24, "r²SCAN": 1.02}, "doubts_on_the_cross_section": "A value over 2.1e-14 cm² passes what s-wave scattering allows at 300 K, so it only shows that the capture is very fast.", "direct_multiphonon_cross_section_at_300_K_cm²": {"HSE06": 2.3e-13, "DD-r²SCAN": 5.4e-15, "HISS": 4.1e-14, "r²SCAN": 1.4e-13}, "its_range_among_the_hybrids_in_decades": 1.6, "in_HSE06": {"coupling_eV_per_u½Å": 0.017, "coupling_taken_at": "N_O–v_In(-1)", "Sommerfeld_factor_at_300_K": 35.0, "coefficient_at_300_K_cm³_per_s": 1.9e-06, "cross_section_cm²": {"150 K": 4.2e-13, "450 K": 1.6e-13}, "its_activation_energy_near_300_K_eV": -0.02}}, "agreement_between_methods": {"the_level_lies": {"in the gap's lower half": "HSE06, DD-r²SCAN, HISS and r²SCAN"}, "the_lower_barrier_on_the_curves_is": {"neither, within 0.05 eV or both too high": "HSE06, DD-r²SCAN and HISS", "the hole's": "r²SCAN"}, "the_electron's_capture_is": {"inverted": "HSE06, DD-r²SCAN, HISS and r²SCAN"}, "the_hole's_capture_is": {"inverted": "HSE06, DD-r²SCAN, HISS and r²SCAN"}, "range_of_λ_among_the_hybrids_as_percent_of_its_mean": 16}, "atoms_in_HSE06": {"orbital_that_takes_the_carrier": "By Löwdin's projections at x = 0.5 and one k-point, which can make like atoms differ, it has 80% on O1 (mostly p), and 2% on the half of the atoms that is furthest from the defect.", "bonds_and_near_distances_that_change_most_Å_from_-1_to_-2": ["Zn2–O9 2.208 → 2.405", "In4–O1 2.225 → 2.052", "In3–O1 2.226 → 2.054", "Zn2–O1 2.019 → 1.884", "O3–O2 3.637 → 3.732", "O5–O1 3.666 → 3.744", "O3–O5 4.887 → 4.963", "O7–Ga1 2.166 → 2.094", "O8–Ga2 2.160 → 2.088"], "shortest_distances_between_a_vacancy's_neighbours_Å": ["O–N 3.11 → 3.11 (2.86 in the perfect crystal)", "O–N 3.11 → 3.12 (2.86 in the perfect crystal)", "O–O 3.11 → 3.15 (2.86 in the perfect crystal)", "O–O 3.12 → 3.15 (2.86 in the perfect crystal)", "O–O 3.21 → 3.25 (2.95 in the perfect crystal)", "O–O 3.22 → 3.26 (2.95 in the perfect crystal)"], "columns": "atom | place at x = 0, in Å from the defect's middle | move to x = 1, in Å | moments at x = 0 and 1, in μB | Bader charges likewise", "nearest_atoms": ["N1 | 0.91 0.52 0.55 | 0.00 0.00 0.00 | 1.45 1.45 | -0.73 -0.73", "Zn1 | 0.73 0.44 2.62 | 0.00 -0.01 0.00 | 0.12 0.11 | 1.36 1.35", "In1 | 2.41 -0.59 -0.60 | 0.01 0.00 0.00 | 0.04 0.04 | 1.94 1.94", "In2 | 0.69 2.39 -0.59 | 0.00 0.00 0.00 | 0.05 0.05 | 1.94 1.94", "O1 | -2.71 -1.55 -1.69 | -0.06 -0.03 0.04 | -0.87 0.00 | -0.73 -1.29", "O2 | -0.93 -2.63 0.63 | 0.01 -0.05 0.03 | -0.01 0.00 | -1.31 -1.32", "O3 | -2.75 0.52 0.64 | -0.04 0.03 0.03 | -0.01 0.00 | -1.31 -1.32", "O4 | -0.89 1.62 -1.74 | 0.01 0.01 -0.01 | 0.02 0.02 | -1.31 -1.31", "O5 | 0.96 -1.58 -1.75 | 0.02 0.00 -0.01 | 0.01 0.02 | -1.31 -1.31", "O6 | 2.40 1.39 -1.52 | 0.00 0.00 0.00 | 0.10 0.10 | -1.28 -1.28", "In3 | -4.22 -0.48 -0.45 | 0.08 -0.05 -0.09 | -0.01 0.00 | 1.98 1.98", "In4 | -2.53 -3.41 -0.47 | 0.00 0.10 -0.09 | -0.01 0.00 | 1.98 1.98", "Zn2 | -2.52 -1.45 -3.69 | -0.03 -0.02 0.18 | -0.02 0.00 | 1.36 1.35", "O7 | -2.62 -3.40 -3.95 | 0.00 -0.02 -0.04 | -0.01 0.00 | -1.33 -1.34", "O8 | -4.27 -0.56 -3.95 | -0.03 0.01 -0.04 | -0.01 0.00 | -1.33 -1.34", "O9 | -2.64 -1.51 -5.90 | -0.01 -0.01 -0.02 | 0.00 0.00 | -1.34 -1.35", "Ga1 | -2.62 -3.41 -6.11 | 0.00 0.00 0.03 | 0.00 0.00 | 1.99 1.99", "Ga2 | -4.27 -0.55 -6.11 | 0.00 0.00 0.03 | 0.00 0.00 | 1.99 1.99"]}, "curves_in_HSE06": {"columns": "x | Q in u½Å | the cell's energy in eV above its own minimum, of N_O–v_In(-1) | of N_O–v_In(-2). Brackets mark a point that the curve leaves out, as one charge's electrons are changing their state there or before it, and a dash one that wasn't obtained.", "points": ["-1.90 | -5.59 | 2.607 | (3.913)", "-1.39 | -4.08 | 1.397 | (2.704)", "-0.90 | -2.64 | 0.592 | (1.903)", "-0.42 | -1.25 | 0.136 | (1.450)", "0.00 | 0.00 | 0.000 | 0.957", "0.25 | 0.74 | 0.048 | 0.556", "0.50 | 1.47 | 0.194 | 0.256", "0.75 | 2.21 | 0.431 | 0.066", "1.00 | 2.94 | (0.714) | 0.000", "1.37 | 4.02 | (1.047) | 0.156", "1.71 | 5.04 | – | 0.620", "2.05 | 6.03 | – | 1.422", "2.39 | 7.02 | – | 2.626"]}, "host_crystal": {"primitive_cell_Å": ["6.6346 0.0248 0.0275", "-1.6479 2.8543 0.0000", "1.6985 0.9806 8.6074"], "supercell_matrix": [[-2, -3, 1], [0, 3, -1], [-1, -3, -1]], "nearest_image_Å": 13.2, "means_over_directions_in_r²SCAN": {"optical_permittivity": 4.05, "static_permittivity": 11.9, "mean_longitudinal_optical_phonon_meV": 70}, "masses_of_one_band_and_valley_in_HSE06": {"electron": {"density_of_states": 0.25, "harmonic_mean": 0.25}, "hole": {"density_of_states": 2.1, "harmonic_mean": 1.7}}}, "notes_on_the_results": {"notes_with_values_in_HSE06_unless_they_name_another_method": ["This N_O–v_In(-1) lies 1.58 eV above the lowest that was found at that charge, and so is metastable. The level between the two charges' lowest states is at 2.86 eV from the valence band's edge.", "N_O–v_In(-1) is never the lowest charge (a negative U), by at least 0.21 eV: 0 and -3 are equal at 2.54 eV from the valence band's edge.", "N_O–v_In(-1) has opposed moments, and may be a broken-symmetry stand-in for its true spin state.", "N_O–v_In(-2) is never the lowest charge (a negative U), by at least 0.52 eV: 0 and -3 are equal at 2.54 eV from the valence band's edge.", "In HSE06 N_O–v_In(-2) changes its electronic state on the way to the conduction band, probably as its remaining hole hops to the carrier's atom. Its curve is extended from before that change."]}, "run_times": ["HSE06 relaxation and search for lower electronic states in our DFT code, 4 runs (167 atoms): 31 to 51 s each on one H100.", "HSE06 in our DFT code: both charges' relaxations, the points of both curves, and the searches for lower electronic states (167 atoms): 405 s on one H100.", "HSE06 relaxation of the perfect supercell, and band edges in the primitive cell, in our DFT code (168 atoms): 20 s on one H200.", "HSE06 electron–phonon couplings with the band edges in our DFT code (167 atoms): 225 s on one H100.", "DD-r²SCAN in our DFT code: both charges' relaxations, the points of both curves, and the searches for lower electronic states (167 atoms): 441 s on one H100.", "DD-r²SCAN relaxation of the perfect supercell, and band edges in the primitive cell, in our DFT code (168 atoms): 27 s on one H200.", "HISS in our DFT code: both charges' relaxations, the points of both curves, and the searches for lower electronic states (167 atoms): 449 s on one H100.", "HISS relaxation of the perfect supercell, and band edges in the primitive cell, in our DFT code (168 atoms): 41 s on one H200.", "r²SCAN in our DFT code: both charges' relaxations, the points of both curves, and the searches for lower electronic states (167 atoms): 1,915 s on 32 vCPUs (AMD EPYC 9755).", "r²SCAN relaxation of the perfect supercell, and band edges in the primitive cell, in our DFT code (168 atoms): 18 s on 32 vCPUs (AMD EPYC)."]}